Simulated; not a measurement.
{"formula": "Ba3Al2N4", "space_group": "Pnna", "property": "elastic stiffness", "method": {"name": "r²SCAN, from the stresses under strains of about 1% with the atoms relaxed, at 0 K", "program": "dft", "known_error": "In our tests of r²SCAN on semiconductors and insulators without moments, the bulk modulus was typically 6% from the measured one (167 crystals), and the shear modulus 4%, mostly too high (57)."}, "notes": ["The constants are the independent ones, in Voigt's notation, with x along a and y in the plane of a and b.", "The first three moduli are a polycrystal's, as Hill's means of Reuss's and Voigt's bounds, and they give the sound speeds and the Debye temperature. The hydrostatic bulk modulus is a single crystal's, in the limit of zero pressure. The minimum conductivity is Cahill's estimate of what vibrations alone would carry in the same solid fully disordered, at high temperature, and isn't the crystal's.", "An elastically stable crystal can still have unstable vibrations.", "The remaining notes are on the crystal's structure and ground state.", "The gap in r²SCAN is typically 20 to 30% too narrow, by our tests."], "values": {"bulk_modulus_GPa": 83.5, "shear_modulus_GPa": 34.9, "young_modulus_GPa": 91.9, "poisson_ratio": 0.32, "elastically_stable": true, "elastic_constants_GPa": {"C11": 142, "C12": 46.8, "C13": 72.1, "C22": 196, "C23": 24.2, "C33": 132, "C44": 26.0, "C55": 29.9, "C66": 24.7}, "density_g_per_cm3": 5.44, "hydrostatic_bulk_modulus_GPa": 83.0, "bulk_modulus_bounds_GPa": [83.0, 84.1], "shear_modulus_bounds_GPa": [31.8, 37.9], "universal_anisotropy_index": 0.98, "bulk_over_shear_modulus": 2.39, "young_moduli_along_x_y_z_GPa": [97.1, 181, 95.3], "linear_compressibilities_along_x_y_z_per_TPa": [3.19, 3.7, 5.16], "longitudinal_sound_speed_km_per_s": 4.89, "transverse_sound_speed_km_per_s": 2.53, "mean_sound_speed_km_per_s": 2.83, "debye_temperature_K": 324, "minimum_lattice_thermal_conductivity_W_per_m_K": 0.82}, "measured": ["Measured: density 5.457 g/cm³ (orthorhombic, single crystal, calculated from lattice parameters)."], "structure": {"cell": {"a": 6.208, "b": 10.192, "c": 10.07}, "sites": [["Ba", "4c", 0.25, 0, 0.0925], ["Ba", "8e", 0.1174, 0.156, 0.4144], ["Al", "4c", 0.25, 0, 0.7682], ["Al", "4d", 0.6736, 0.25, 0.25], ["N", "8e", 0.0354, 0.0991, 0.6721], ["N", "8e", 0.1436, 0.6452, 0.633]], "relaxed_in": "r²SCAN", "starting_structure": "a calculated one from the Materials Project"}, "ground_state": {"method": "r²SCAN", "program": "dft", "energy_above_hull_meV_per_atom": 0, "magnetic_order": "none"}, "run_times": {"this_property": ["r²SCAN relaxation in a fixed cell for the elastic constants, 7 runs (36 atoms, 45 k-points): from 16 s (1 step) to 41 s (5 steps) on 16 vCPUs (AMD EPYC), summing to 3.7 min."]}}